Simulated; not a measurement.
{"material": "amorphous SiO₂/largely crystalline HfO₂ with an oxide layer of 75% Tl and 25% La", "family": "dipole layers between amorphous silica and largely crystalline hafnia", "design": {"dopant": "Tl", "codopant": "La", "share": 25}, "added_cations_1e14_per_cm2": {"La": 1.81, "Tl": 5.44}, "method": "Learned potentials made this structure. NEP89 quenched the two films, and PET-MAD relaxed them, and then, with every mass set to 25 u, melted the middle of the stack at 5000 K, held it at 3200 K for 4.5 ps, cooled it to 1400 K in 9 ps and then to 100 K, and relaxed it. r²SCAN at 500 eV (PAW, Γ point, dipole correction) then relaxed it for up to 12 steps, towards 0.12 eV/Å. Atoms tagged 0 stayed where the potentials put them, and those tagged 2 moved as one body. The undoped stacks' and crystalline oxides' values were calculated beforehand in the DFT code, with the same PAW files. A threshold shift is the vacuum step of a blank, which is the same stack with a layer of HfO₂, less this stack's.", "check_against_measurements": "This method missed its check: for six elements, differences between mean shifts were 0.32 V off, where 0.25 was allowed and predicting no change gives 0.44. That supports a large change's direction, and not its size. The other quantities are unchecked. No measured shift was compared for Tl.", "limits": "There is no silicon channel, gate metal or fixed charge, and the layer was put at the interface by hand. The potentials have no explicit long-range electrostatics. PET-MAD's energies favour large dipoles more than r²SCAN's do, so it probably exaggerates differences between layers. The slab's free faces can set its gap. The melt's height is fixed by an assumed volume for each oxide, which the added thickness mostly repeats.", "note": "This is one small glass. Its step scatters from glass to glass by 0.6 to 1.2 V, depending on the layer, so only the mean of many is a prediction. A state's shares are as the DFT code divides it among the atoms, and another division would give other shares.", "zero_of_the_shifts": "The blank only adds HfO₂ to HfO₂, which should shift nothing, yet its vacuum step lies 0.26 ± 0.05 V from that of the stack with no layer, for an unknown cause. So the zero of these shifts is unsure by about that much, and those from the blank were mostly more negative than the measured ones.", "threshold_shift_of_all_cells_V": {"mean": -1.09, "standard_error": 0.087, "cells": 125, "mean_from_the_stack_with_no_layer": -0.82}, "r2SCAN": {"vacuum_step_hafnia_less_silica_eV": -0.878, "slab_gap_eV": 3.176, "highest_filled_state_shares": {"O": 0.61, "Si": 0.0, "Hf": 0.04, "Tl": 0.34, "La": 0.01}, "lowest_empty_state_shares": {"O": 0.32, "Si": 0.01, "Hf": 0.04, "Tl": 0.61, "La": 0.03}, "threshold_shift_V": -0.398, "largest_force_left_eV_per_angstrom": 0.081, "dopants": {"La": {"effective_coordination_number": 5.07, "oxygen_bond_angstrom": 2.43, "share_of_its_oxygens_on_Si": 0.1, "share_of_its_oxygens_on_Hf": 0.9}, "Tl": {"effective_coordination_number": 3.06, "oxygen_bond_angstrom": 2.567, "share_of_its_oxygens_on_Si": 0.16, "share_of_its_oxygens_on_Hf": 0.89}}, "Si_O_Si_bridges": 46, "oxygens_on_one_Si": 4, "O_O_bonds": 0}, "structure_from_the_learned_potentials": {"cell_angstrom": [10.5, 10.5, 29.0], "elements": "O O O O O O Si O Si Si Si O O O O O Si Si Si O O O O O O Si Si Si O O O Si O O O O Si O O O O Si O O O O Si Si O O Si Si O O Si O O O O O Si Si Si Si O O O Si O O O Si O O Hf O O Hf Hf Hf O O O Hf O O O O Hf O O O Hf O O Hf O O O O Hf O Hf O O Hf O O O O O O Hf Hf Hf O Hf Hf O O O Hf Hf O Hf O O O Hf O Hf O O O O O O O O Hf Hf O O Hf O Tl Tl Tl O La Tl Tl O O La O Tl O", "tags": "01000110010010111010110110011101111010000110111101110000110000011010101022221112112112212212212122211122122221112211111112221112121121212122221111111111111111", "positions_angstrom": [[2.609, 7.785, 8.114], [6.685, 5.212, 11.432], [5.663, 5.964, 8.331], [4.306, 8.141, 6.166], [8.296, 1.01, 6.002], [7.3, 7.855, 11.868], [9.18, 2.598, 10.856], [8.242, 5.737, 7.326], [5.286, 4.387, 8.265], [9.842, 4.773, 12.638], [10.488, 8.053, 6.28], [6.395, 3.799, 7.256], [3.194, 3.706, 12.153], [2.153, 3.563, 5.546], [5.327, 3.738, 9.736], [1.15, 9.843, 9.331], [2.303, 4.865, 11.483], [8.825, 5.439, 5.84], [1.269, 8.26, 8.922], [3.838, 4.085, 7.603], [4.718, 0.677, 10.215], [3.05, 6.314, 11.644], [0.274, 1.742, 5.836], [7.604, 2.758, 10.543], [5.506, 9.717, 12.292], [6.728, 1.001, 6.333], [0.624, 3.317, 6.08], [4.219, 10.395, 11.571], [7.812, 6.822, 9.588], [9.811, 1.109, 10.575], [6.477, 1.127, 7.961], [5.821, 0.142, 9.128], [0.933, 4.913, 12.354], [6.943, 9.898, 10.076], [5.65, 2.892, 12.232], [6.797, 8.0, 7.35], [0.934, 3.478, 9.178], [1.538, 8.068, 5.762], [9.853, 0.628, 8.03], [2.889, 5.972, 6.091], [6.051, 10.086, 5.909], [2.28, 7.792, 11.638], [1.406, 1.921, 9.295], [4.785, 4.361, 5.186], [3.656, 1.098, 12.532], [1.968, 4.473, 9.934], [4.166, 2.633, 12.871], [0.313, 0.714, 9.316], [9.567, 6.902, 5.542], [9.99, 3.628, 9.903], [7.025, 9.489, 11.692], [7.727, 6.462, 11.15], [9.976, 4.324, 5.51], [4.895, 9.647, 8.23], [7.15, 6.618, 8.143], [6.222, 2.207, 5.349], [1.526, 8.017, 13.021], [1.255, 7.57, 10.373], [7.487, 4.775, 5.077], [0.604, 3.731, 7.634], [3.409, 4.463, 6.069], [5.507, 8.925, 6.912], [6.265, 3.812, 5.635], [6.334, 3.665, 10.998], [3.198, 9.14, 11.327], [0.049, 7.833, 7.932], [9.396, 3.204, 12.359], [2.859, 7.511, 6.53], [9.128, 5.882, 11.689], [9.984, 9.557, 5.931], [7.992, 10.378, 12.584], [9.77, 0.587, 6.423], [8.845, 3.591, 21.909], [1.852, 8.842, 21.916], [7.096, 10.255, 22.394], [3.596, 1.196, 23.923], [6.782, 4.042, 15.315], [5.264, 2.964, 16.202], [1.801, 8.772, 19.805], [5.347, 2.342, 23.497], [9.532, 5.123, 14.161], [6.446, 1.408, 16.377], [3.601, 8.887, 23.874], [10.322, 5.891, 18.593], [8.755, 4.455, 18.023], [1.848, 6.12, 22.106], [7.098, 6.446, 23.919], [0.167, 10.055, 20.339], [7.097, 5.005, 22.393], [1.848, 3.592, 21.912], [9.343, 9.032, 14.879], [5.35, 3.589, 21.91], [3.597, 10.254, 22.398], [0.081, 4.531, 20.221], [8.847, 8.84, 21.913], [8.801, 7.997, 16.422], [0.099, 6.446, 23.921], [5.346, 0.868, 22.109], [7.098, 1.197, 23.919], [3.384, 7.6, 19.613], [8.678, 4.432, 15.873], [10.058, 6.25, 16.598], [8.846, 2.343, 23.494], [3.599, 3.637, 23.868], [3.697, 4.844, 20.267], [1.85, 7.591, 23.498], [1.848, 0.869, 22.108], [0.097, 1.197, 23.921], [3.599, 6.444, 23.919], [1.654, 5.068, 18.263], [9.135, 2.558, 15.698], [3.687, 2.366, 19.942], [0.097, 10.256, 22.397], [3.598, 5.005, 22.393], [7.007, 5.843, 18.356], [0.322, 7.437, 19.778], [3.085, 0.96, 18.651], [5.31, 3.552, 19.81], [6.939, 4.819, 20.193], [8.49, 7.087, 18.887], [5.481, 4.312, 17.856], [5.348, 7.592, 23.495], [1.848, 2.342, 23.497], [0.097, 8.888, 23.872], [5.06, 8.729, 19.8], [2.105, 9.776, 18.088], [3.786, 1.947, 17.113], [8.847, 0.866, 22.106], [2.004, 3.764, 19.77], [5.346, 8.84, 21.91], [9.103, 9.031, 19.585], [3.48, 10.109, 20.337], [5.348, 6.117, 22.104], [1.32, 2.075, 18.921], [7.095, 8.888, 23.869], [7.055, 9.62, 19.999], [7.098, 3.639, 23.871], [5.761, 7.3, 18.635], [0.094, 3.639, 23.868], [0.097, 5.007, 22.394], [8.848, 7.592, 23.498], [8.848, 6.119, 22.107], [7.354, 9.463, 16.719], [6.866, 0.39, 18.144], [7.432, 6.366, 16.377], [5.85, 6.127, 14.409], [0.385, 0.442, 16.791], [1.468, 6.285, 14.823], [8.797, 0.524, 18.701], [8.189, 0.637, 14.798], [4.604, 9.433, 15.975], [0.44, 10.085, 13.207], [4.267, 2.886, 14.448], [6.655, 2.1, 19.283], [9.012, 2.663, 19.651], [4.955, 10.146, 18.315], [3.546, 6.368, 17.533], [9.938, 8.897, 17.75]]}, "structure_after_r2SCAN": {"cell_angstrom": [10.5, 10.5, 29.0], "elements": "O O O O O O Si O Si Si Si O O O O O Si Si Si O O O O O O Si Si Si O O O Si O O O O Si O O O O Si O O O O Si Si O O Si Si O O Si O O O O O Si Si Si Si O O O Si O O O Si O O Hf O O Hf Hf Hf O O O Hf O O O O Hf O O O Hf O O Hf O O O O Hf O Hf O O Hf O O O O O O Hf Hf Hf O Hf Hf O O O Hf Hf O Hf O O O Hf O Hf O O O O O O O O Hf Hf O O Hf O Tl Tl Tl O La Tl Tl O O La O Tl O", "tags": "01000110010010111010110110011101111010000110111101110000110000011010101022221112112112212212212122211122122221112211111112221112121121212122221111111111111111", "positions_angstrom": [[2.609, 7.785, 8.114], [6.7, 5.185, 11.405], [5.663, 5.964, 8.331], [4.306, 8.141, 6.166], [8.296, 1.01, 6.002], [7.292, 7.834, 11.849], [9.172, 2.571, 10.838], [8.242, 5.737, 7.326], [5.286, 4.387, 8.265], [9.847, 4.754, 12.607], [10.488, 8.053, 6.28], [6.395, 3.799, 7.256], [3.178, 3.674, 12.131], [2.153, 3.563, 5.546], [5.328, 3.72, 9.721], [1.151, 9.832, 9.32], [2.309, 4.846, 11.46], [8.825, 5.439, 5.84], [1.269, 8.252, 8.928], [3.838, 4.085, 7.603], [4.725, 0.674, 10.211], [3.075, 6.283, 11.592], [0.274, 1.742, 5.836], [7.595, 2.726, 10.527], [5.504, 9.686, 12.27], [6.728, 1.001, 6.333], [0.624, 3.317, 6.08], [4.221, 10.376, 11.558], [7.822, 6.81, 9.579], [9.81, 1.086, 10.572], [6.477, 1.127, 7.961], [5.824, 0.138, 9.127], [0.936, 4.903, 12.323], [6.943, 9.88, 10.059], [5.637, 2.882, 12.219], [6.797, 8.0, 7.35], [0.93, 3.459, 9.174], [1.538, 8.068, 5.762], [9.853, 0.628, 8.03], [2.889, 5.972, 6.091], [6.051, 10.086, 5.909], [2.306, 7.759, 11.629], [1.405, 1.905, 9.286], [4.785, 4.361, 5.186], [3.662, 1.074, 12.522], [1.966, 4.456, 9.913], [4.156, 2.612, 12.856], [0.313, 0.699, 9.318], [9.567, 6.902, 5.542], [9.976, 3.594, 9.874], [7.02, 9.464, 11.672], [7.729, 6.446, 11.139], [9.976, 4.324, 5.51], [4.895, 9.647, 8.23], [7.15, 6.618, 8.143], [6.222, 2.207, 5.349], [1.581, 7.952, 13.028], [1.258, 7.558, 10.375], [7.487, 4.775, 5.077], [0.604, 3.731, 7.634], [3.409, 4.463, 6.069], [5.507, 8.925, 6.912], [6.265, 3.812, 5.635], [6.332, 3.641, 10.984], [3.2, 9.124, 11.304], [0.049, 7.833, 7.932], [9.399, 3.193, 12.325], [2.859, 7.511, 6.53], [9.134, 5.877, 11.677], [9.984, 9.557, 5.931], [7.996, 10.352, 12.552], [9.77, 0.587, 6.423], [8.827, 3.413, 21.863], [1.834, 8.664, 21.87], [7.077, 10.077, 22.348], [3.577, 1.018, 23.877], [6.806, 3.879, 15.276], [5.27, 2.838, 16.175], [1.792, 8.618, 19.758], [5.329, 2.165, 23.451], [9.532, 5.074, 14.135], [6.447, 1.275, 16.341], [3.583, 8.709, 23.828], [10.32, 5.727, 18.552], [8.752, 4.298, 17.969], [1.83, 5.942, 22.06], [7.08, 6.268, 23.872], [0.155, 9.897, 20.291], [7.079, 4.827, 22.347], [1.83, 3.414, 21.866], [9.349, 8.896, 14.836], [5.332, 3.411, 21.864], [3.578, 10.077, 22.352], [0.07, 4.37, 20.176], [8.829, 8.662, 21.866], [8.79, 7.862, 16.371], [0.08, 6.268, 23.875], [5.328, 0.69, 22.063], [7.079, 1.019, 23.873], [3.374, 7.446, 19.58], [8.698, 4.306, 15.824], [10.067, 6.119, 16.567], [8.828, 2.165, 23.448], [3.58, 3.46, 23.822], [3.676, 4.679, 20.211], [1.831, 7.413, 23.452], [1.83, 0.692, 22.062], [0.078, 1.02, 23.875], [3.581, 6.266, 23.873], [1.64, 4.897, 18.212], [9.174, 2.446, 15.622], [3.686, 2.197, 19.891], [0.079, 10.079, 22.351], [3.58, 4.827, 22.346], [7.005, 5.692, 18.31], [0.316, 7.288, 19.706], [3.092, 0.797, 18.596], [5.288, 3.407, 19.765], [6.933, 4.649, 20.142], [8.484, 6.94, 18.831], [5.453, 4.179, 17.81], [5.33, 7.414, 23.448], [1.829, 2.165, 23.45], [0.078, 8.71, 23.826], [5.048, 8.566, 19.757], [2.104, 9.618, 18.039], [3.818, 1.761, 17.054], [8.829, 0.689, 22.06], [1.988, 3.593, 19.716], [5.328, 8.662, 21.864], [9.091, 8.88, 19.533], [3.465, 9.954, 20.29], [5.33, 5.939, 22.058], [1.322, 1.916, 18.838], [7.077, 8.71, 23.823], [7.034, 9.463, 19.956], [7.079, 3.461, 23.824], [5.762, 7.139, 18.602], [0.076, 3.461, 23.822], [0.079, 4.829, 22.348], [8.83, 7.414, 23.451], [8.83, 5.941, 22.061], [7.33, 9.311, 16.664], [6.84, 0.233, 18.106], [7.426, 6.209, 16.329], [5.819, 5.945, 14.389], [0.424, 0.313, 16.746], [1.474, 6.166, 14.817], [8.764, 0.372, 18.66], [8.188, 0.512, 14.795], [4.631, 9.323, 15.89], [0.451, 9.992, 13.181], [4.25, 2.864, 14.434], [6.62, 1.956, 19.204], [8.973, 2.514, 19.603], [4.94, 9.969, 18.261], [3.547, 6.236, 17.497], [9.91, 8.777, 17.693]]}, "run_times": ["melt and quench of 2 cells with the learned potential PET-MAD, 64 runs (158 atoms): 2,806 to 4,915 s each on 4 vCPUs (AMD EPYC, Intel Xeon).", "r²SCAN relaxation, 125 runs (158 atoms): 82 to 870 s each on 16 vCPUs (AMD EPYC, Intel Xeon).", "HSE06 single point, 4 runs (158 atoms): 416 to 994 s each on 16 vCPUs (AMD EPYC, Intel Xeon)."]}